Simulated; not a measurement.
{"formula": "AgCoF4", "space_group": "Cmmm", "property": "altermagnetism and spin splitting", "method": {"name": "r²SCAN+U (U = 2.3 eV on Co)", "program": "dft", "known_error": "Its classing of a given order agreed with a second analysis for all 137 antiferromagnets in our tests, so it is as sure as the calculated order and structure."}, "notes": ["The remaining notes are on the crystal's structure and ground state.", "In our tests on five chlorides and bromides, the gap in r²SCAN with a U was up to 1.5 eV too narrow. We have tested no fluoride, whose gap may be several eV too narrow.", "r²SCAN+U can choose the wrong magnetic order, or give one to a crystal that really has none."], "structure": {"cell": {"a": 7.32, "b": 7.334, "c": 3.09}, "sites": [["Ag", "2a", 0, 0, 0], ["Co", "2c", 0.5, 0, 0.5], ["F", "4h", 0.2501, 0, 0.5], ["F", "4i", 0, 0.3268, 0]], "relaxed_in": "r²SCAN+U (U = 2.3 eV on Co)", "starting_structure": "a calculated one, made by putting other elements into a structure from the Materials Project or the Crystallography Open Database and relaxing it with the learned potential PET-OMat"}, "values": {"is_altermagnet": false, "largest_spin_moment_within_a_sphere_μB": 3.03}, "ground_state": {"method": "r²SCAN+U", "program": "dft", "energy_above_hull_meV_per_atom": 27, "magnetic_order": "antiferromagnetic"}, "notes_on_the_results": {"notes": ["In the calculated order, spins are parallel out to 3.09 Å, and opposed in all of the Co–Co pairs at 5.18 Å and in all at 6.03 Å. The real crystal's pattern can be another.", "It isn't an altermagnet, since a translation takes one spin's atoms to the other's, which makes the two spins' bands the same at every k-point. None of the orders that were searched is one.", "The remaining notes are on the crystal's structure and ground state.", "The crystal lies 27 meV per atom above another structure of this formula, one built by analogy with a form of AgPdF₄, in space group P2_1/c."]}}